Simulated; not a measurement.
{"fragment": "MoOCl4", "formula": "MoOCl4", "covered_by": "H*, 12 in the cell, or 10.8 a nm²", "face": "Mo(321)", "about": "Part of a network of reactions for the thermal atomic layer deposition of Mo on itself. The slab was cut from the crystal at rev-vdW-DF2's lattice (a = 3.149 Å), and is 8.2 Å thick, with its lowest 45% of atoms held. It has narrow (110) terraces, between close-packed steps. In rev-vdW-DF2's tests of this slab with Cl, CO and an adatom, a finer k-mesh than the energies' moved an energy of adsorption by up to 0.02 eV (0.9%), a wider cell (where the site was the same) by 0.010 eV (0.5%), and more held layers by 0.007 eV (0.4%), where the percentages are of those energies' mean size.", "method": "Plane-wave PAW DFT in our DFT code. rev-vdW-DF2 made the structures and vibrations, from starts that learned potentials proposed, and r²SCAN+rVV10, optB88-vdW and RPBE are single points on those structures. optB88-vdW is close kin to rev-vdW-DF2, so their agreement shows little. RPBE has no dispersion, so it binds large fragments too weakly, to the slab and to each other. A star marks what is adsorbed. Energies are electronic, with no zero-point energy unless they say so. PET-MAD ran with D3 dispersion. The slab is Mo66, with its lowest 30 atoms held, in a cell of 1.11 nm² by 25 Å, with a dipole correction. Its k-mesh is 2×2 shifted for structures and 3×3 for energies, which are extrapolated from a Gaussian smearing of 0.2 eV. Each energy had a search for lower electronic states. rev-vdW-DF2's also tested for a magnet, and the other methods have spin only where it found one. In a bond or a structure the slab's atoms are marked (s) and the layer's (l), and z is from the slab's highest atom under the layer alone. Atoms count as bonded within 1.22 times the sum of their covalent radii plus 0.1 Å, and hollows of different stacking aren't told apart. Wavenumbers are with the slab held still, so by the reduced mass the stretch of a bond to one of its atoms is too low, by up to about half where that atom is much the lighter. The layer is held still too, so the stretch of a heavy atom's bond to one of its light atoms can be several times too low. The layer's copies are spectators, and whatever the equation names is added to them. Every structure has that same count, which stay whole on the slab but are arranged anew, and its energy is taken against the layer alone, as its own search arranged it, which needn't be the lowest way. What is added can squeeze the spectators into the rest of a small cell, which can cost more than on a wide face at this coverage. Only a metal atom that is added, bare or in a complex, may bond to spectators, and not if one of its ligands is their like. Any other bond to one counts as another species, and so as another step. Whether such a layer would form, or last at a process's temperature, isn't tested here.", "the_layer_alone_in_rev-vdW-DF2": {"copies_by_their_bonds": {"H to 3 Mo": 6, "H to 2 Mo": 6}}, "known_errors": ["Against 9 binding energies of H, O and small molecules on Ru, Rh and Ir, derived from measurements, the mean absolute error was 0.33 eV (29% of the mean size) in rev-vdW-DF2, 0.49 (43%) in r²SCAN+rVV10, 0.33 (29%) in optB88-vdW and 0.29 (25%) in RPBE. In rev-vdW-DF2, all of them were too strong. RPBE's error is mostly that of NH₃ and two alkanes, which it binds too weakly or not at all. In rev-vdW-DF2, 7 differences between them of over 0.2 eV (0.61 on average) were 25% off, and 100% had the right sign. So rev-vdW-DF2 missed our pass mark (0.2 eV and 25%, with differences under 50% off and 85% right in sign). Trends between faces are barely tested. No measured case had a halogen, a precursor or a large ligand, or was on Mo or a compound.", "In all 26 whole reactions that were checked against tabulated enthalpies (of metal halides, carbonyls and RuO₄), all four methods put the way from the gaseous precursor to the film too far uphill, by a mean 1.6 to 1.9 eV a molecule (47% to 57% of the mean size). Their spread doesn't show this error, and how it's shared among the steps is unknown.", "That check is of clean faces. Among spectators only two values were checked, water's binding among O on Ru and CO's barrier to burning among O on Rh (with 0.44 of a layer, against the measured 0.5), and the mean absolute error was 0.18 eV (20% of the mean size) in rev-vdW-DF2, 0.33 (37%) in r²SCAN+rVV10, 0.18 (21%) in optB88-vdW and 0.27 (30%) in RPBE. These are too few for a pass.", "A lower arrangement may exist. A fragment that is no step's reactant has seldom had such a start.", "Of 161 random states and tops on covered faces, a search twice as long from another seed found one lower by over 0.1 eV for 29 (18%), by 1.12 eV at most, and only a higher one for 25. It found one for 1 of the 2 that had none.", "In 14 random cases with no spin in the narrower cells, VASP's r²SCAN+rVV10 gave the saddles' heights over their two ends within 0.008 eV of this program's on average (1.0% of their mean size), and 0.04 eV at worst."], "search": "The learned potential PET-MAD relaxed 56 starts, and then 32 changes to the lowest. The starts brought the free molecule down onto the layer or into a hole in it, or took its poses from the clean face, so a lower form may lie behind a barrier. Some were set aside, as it broke up (21 starts). Another learned potential relaxed the lowest again. DFT relaxed 5 of the proposed structures.", "reaction": "MoOCl4(g) → MoOCl4*", "its_energy_eV": {"covered": {"rev-vdW-DF2": -5.19, "r²SCAN+rVV10": -5.81, "optB88-vdW": -4.98, "RPBE": -2.62, "range": "3.19 eV, 69% of their mean size (0.83 eV without RPBE)", "signs": "agree"}, "clean": {"rev-vdW-DF2": -6.87, "r²SCAN+rVV10": -7.59, "optB88-vdW": -6.79, "RPBE": -4.65}}, "rise_from_the_clean_face_eV": {"rev-vdW-DF2": 1.68, "r²SCAN+rVV10": 1.79, "optB88-vdW": 1.81, "RPBE": 2.03, "range": "0.35 eV, 19% of their mean size (0.13 eV without RPBE)", "signs": "agree"}, "in_rev-vdW-DF2": {"bonded": "Mo to 4 Mo; Cl to 2 Mo (×2); Cl to 1 Mo; O to 3 Mo", "bonded_on_the_clean_face": "Mo to 4 Mo; Cl to 2 Mo (×3); O to 3 Mo", "bonds_to_the_slab_Å": {"Mo1–Mo(s)": [2.64, 2.67, 2.94, 3.27], "Cl2–Mo(s)": [2.46, 2.56], "Cl3–Mo(s)": [2.48], "Cl5–Mo(s)": [2.46, 2.54], "O6–Mo(s)": [2.05, 2.11, 2.14]}, "own_bonds_Å": {"Mo1–Cl2": 2.58, "Mo1–Cl3": 2.48, "Mo1–Cl4": 2.36, "Mo1–Cl5": 2.55, "Mo1–O6": 2.01}, "bader_charge_e": -1.92, "bader_charges_e": {"Mo1": 1.23, "Cl2": -0.52, "Cl3": -0.52, "Cl4": -0.51, "Cl5": -0.5, "O6": -1.1}, "work_function_eV": {"the_layer_alone": 5.1, "with_it": 5.46}, "wavenumbers_cm-1": "44 85 99 121 135 143 151 172 205 233 245 252 267 268 325 346 424 580", "to_the_nearest_spectators_Å": ["Cl3–H(l) 2.68", "O6–H(l) 2.69", "O6–H(l) 2.74"], "structure_Å": "Mo1 0.00 0.00 1.14; Cl2 -0.25 -2.39 2.09; Cl3 2.40 -0.47 1.56; Cl4 0.25 1.04 3.25; Cl5 -2.42 -0.08 1.96; O6 -0.69 1.64 0.21; Mo(s) 0.22 -1.02 -1.61; Mo(s) -1.74 0.88 -1.49; Mo(s) 1.14 1.42 -0.81; Mo(s) -1.75 -1.71 0.13; Mo(s) 0.28 -3.61 0.03; Mo(s) 3.17 -0.41 -0.80; Mo(s) -3.96 0.13 0.05; Mo(s) -0.80 3.45 -0.74; H(l) 3.36 -2.25 -0.20; H(l) 0.38 4.03 0.83; H(l) -2.70 3.50 -0.01"}, "doubts": ["Some of these results are doubtful; see the notes after them."], "notes_on_the_results": {"doubts": ["On PET-MAD 21 of 56 starts of MoOCl4* broke up, so it may split where it reaches the slab, as most of those starts put it in a ready hole in the layer. Its state is only the lowest that stayed whole.", "On PET-MAD 50 of 64 starts of MoOCl4* on the clean face broke up, so it may split as it lands. Its state is only the lowest that stayed whole."]}, "run_times": ["a search for a fragment's layers with the learned potential PET-MAD (92 atoms): 1,230 s on 16 vCPUs (AMD EPYC).", "anneals by molecular dynamics, and relaxations with a learned potential, and not DFT (78 atoms): 112 s on one shared H100.", "relaxations with a learned potential, and not DFT, 2 runs (78 to 84 atoms): 1 to 2 s each on one shared H100.", "rev-vdW-DF2 relaxation of a slab in our DFT code, 9 runs (78 to 84 atoms): 66 to 328 s each on 16 vCPUs (AMD EPYC, Intel Xeon).", "rev-vdW-DF2 single point on a slab in our DFT code, with a search for lower electronic states, 8 runs (78 to 84 atoms): 27 to 864 s each on 16 vCPUs (AMD EPYC, Intel Xeon).", "a search for a fragment's poses with the learned potential PET-MAD (72 atoms): 441 s on 16 vCPUs (AMD EPYC).", "a search for a fragment's poses among spectators with the learned potential PET-MAD (84 atoms): 819 s on 16 vCPUs (AMD EPYC).", "r²SCAN+rVV10 single point on a slab in our DFT code, with a search for lower electronic states, 4 runs (78 to 84 atoms): 158 to 3,868 s each on 16 vCPUs (AMD EPYC, Intel Xeon).", "optB88-vdW single point on a slab in our DFT code, with a search for lower electronic states, 4 runs (78 to 84 atoms): 53 to 610 s each on 16 vCPUs (AMD EPYC, Intel Xeon).", "RPBE single point on a slab in our DFT code, with a search for lower electronic states, 4 runs (78 to 84 atoms): 66 to 568 s each on 16 vCPUs (AMD EPYC, Intel Xeon).", "rev-vdW-DF2 force constants of an adsorbate by finite differences in our DFT code (84 atoms): 1,025 s on 16 vCPUs (Intel Xeon).", "rev-vdW-DF2 relaxation with a molecule's height held in our DFT code, with the learned potential PET-MAD choosing the steps, 2 runs (84 atoms): 286 to 416 s each on 16 vCPUs (AMD EPYC)."]}